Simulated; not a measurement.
{"subject": "A step of wet etching: the Si–Ge bond of Si(GeH₃)₃–GeH₃, attacked in water by H₂SO₅, as an oxidant, with 3 further water molecules", "context": "The cluster is a free molecule that stands for one site of SiGe, with no lattice to hold it. The etchant is met in sulfuric acid with H₂O₂. Clusters and etchants are crossed systematically, so this needn't be a workable etch, and one step's rate isn't a film's etch rate.", "cluster_smiles": "[GeH3][Si:1]([GeH3])([GeH3])[GeH3:2]", "etchant_smiles": "[OH:3][O:4]S(O)(=O)=O", "numbered_atoms": "1 is the centre, 2 leaves it, and 3 or an atom like it attacks, and parts from 4. Protons on N, O, S and halogens are free to move, so the names are of the starting forms.", "total_charge": 0, "method": {"search": "A learned potential (OrbMol-v2), with a correction for the solvent that we fitted to DFT, searched at random for the complexes, intermediates and saddles, with protons passing directly or by way of the other molecules. It kept only paths on which the named etchant breaks the named bond, though a water may bind the centre too, and which leave the cluster's other bonds whole. So an attack by another of the molecules, on another bond or on a capping group may be faster. Most of that search ran on a quicker network that we taught to copy the potential, which then refined the lowest. A further search sought only a 1,2-shift, in which the oxidant's O binds one end of the bond, and the other end moves on to it as the oxidant splits. All structures are closed shells, so no path by way of radicals, or of the solid's own electrons and holes, was searched.", "structures_and_vibrations": "B3LYP-D4 in PySCF, in a C-PCM continuum of water with SMD's radii (but at least 2 Å for metals), then converged the lowest candidates, followed each saddle downhill to both its ends by relaxations in short steps, and gave the vibrations, by differences of its forces. Its basis is def2-SVP on H to F, and def2-TZVP on heavier atoms without the main groups' f functions, with diffuse functions on N, chalcogens and halogens. Every structure, vibration and energy here is from DFT or beyond. ", "energies": "Final energies are single points by PySCF, in the def2-TZVPD basis with density fitting, in SMD's continuum of water at 25 °C, with SMD18's radii for Br and I and at least 2 Å for each metal. Elements past Kr have def2's scalar-relativistic core potentials, and there is no other relativity, no spin–orbit coupling and no counterpoise correction. The second continuum is C-PCM, with 1.2 times the van der Waals radii (1.32 Å for H, and at least 2.4 Å for metals) and no surface tensions. The values in a vacuum are on the same structures. There most ions with two or more negative charges don't bind their last electrons, which only the basis holds in. CCSD(T) is a composite estimate of its basis limit in a vacuum, with ωB97M-V's solvation energy added: Hartree–Fock in quadruple zeta, MP2's correlation extrapolated from triple and quadruple zeta (both by PySCF), and Psi4's DLPNO-CCSD(T) less its local MP2 in triple zeta, with its normal cut-offs, but for a tight one on pairs and looser ones on triples. The bases are jun-cc-pV(n+d)Z for H, B to F and Al to Cl, cc-pwCVnZ for the d block, and aug-cc-pwCVnZ less its highest diffuse shell for the heavier p block, with core potentials from Cu on. The d block's outer cores and the heavier p block's d shells are correlated, and other cores are frozen. On 14 small reactions of ours, the local approximation was 0.014 eV (0.6% of their mean size) from canonical CCSD(T) on average, and at most 0.04 eV (3%), and bound every complex a little too weakly.", "charges_and_bond_orders": "Charges, Wiberg's bond orders (both in intrinsic atomic orbitals) and frontier levels are ωB97M-V's in SMD. Atoms are numbered by their lines in that point's own structure, and angles are in degrees.", "free_energies": "A free energy adds to each method's energy the zero-point and thermal terms of a rigid rotor and harmonic oscillator, with Grimme's free-rotor entropy for soft modes, at 1 mol/L. Each state is the lowest arrangement that was found for it, with no symmetry number or entropy of conformers, so values are for one bond. Changes of conformer and of hydrogen bonds, the moves of protons away from an intermediate's centre or within the reactants' and products' complexes, and a metal's uptake of water are all taken to be fast.", "barriers_and_rates": "The barrier is the largest rise in free energy along the path, from the separate reactants, their complex, or any intermediate that is reached before that rise's top. B3LYP-D4, with estimated thermal terms, judges which minima off the path are so reached. But where such a minimum seemed deep enough to raise the barrier, and its way in lay within about 30 kJ/mol of that top, ωB97M-V at 25 °C settles it for all methods. Every method's barrier is along the path that is lowest by ωB97M-V, which needn't be its own lowest. Rates are Eyring's, with no tunnelling or recrossing. The continuum is that of pure water at 25 °C at every temperature, which is a rough stand-in for a hot or concentrated bath, and its own entropy is counted in the energy. Bringing molecules together costs a gas's entropy here, so a barrier from the separate reactants probably grows too fast with temperature, by roughly 15 kJ/mol in 100 K, and these rates give no reliable activation energy."}, "known_errors": "These calculations missed their check against measurements, in every method. On 31 measured rates of molecules in water, ωB97M-V's barriers are 13 kJ/mol (17%) off on average, which is over a hundredfold in rate. It orders 49 of 53 clearly different pairs of molecules' rates rightly, but its differences are about as far off as the measured ones are large. Against 19 etch rates of Si, Ge and their compounds, each taken as one site's barrier, it's 27 kJ/mol (30%) off, and orders only 16 of 21 clear pairs rightly, so it doesn't predict selectivities. Its 22 activation energies are 30 kJ/mol (51%) too low on average. No molecule tested an oxidation, fluoride's attack on Si, or any bond of Si or Ge but Si–O, and nothing tested HfO₂, ZrO₂, a low-k film or any III–V compound but AlN. For bonds of Ge, ωB97M-V rightly makes SiGe slower than Si in TMAH, but with a barrier 40 kJ/mol (46%) too high. That of Ge in H₂O₂ is 57 (83%) too high, which wrongly makes it slower than Si there, though it really etches far faster. In our oxidations by peroxides, ωB97M-V is on average 14 kJ/mol (about 12% of the barrier) above CCSD(T) at 100 highest saddles whose O–O is over 1.7 Å, by up to 49, but on average level with it at 292 shorter ones. So a barrier with a long O–O is probably too high, and its choice between two mechanisms with unlike O–O lengths is unreliable. The products' complex is the lowest oxidised form that was found, which may lie further steps beyond the last saddle. In our own tests, three new searches in place of the one, with an earlier and less thorough way of following them up, moved 102 barriers by 4 kJ/mol (6%) on average, 13 of them by over 10, and by at most 26. Converging and vibrating the structures again in a triple-zeta basis on every atom moved 21 smaller cases' barriers by 1.2 kJ/mol (1.4%) on average, and by at most 4. The forces leave out the grid's response. Adding it, on a finer grid, moved 34 structures' free energies by 0.3 kJ/mol on average (0.4% of a typical barrier), and by at most 3.", "separate_reactants": {"about": "The zero of every level is the cluster alone at 1 mol/L, and the etchant together with its waters at 1 mol/L, each in the continuum. That leaves out the coming together of HSO₅⁻ and H₃O⁺ from a dilute bath, whose free energy is +20 kJ/mol by ωB97M-V at 1 mol/L, from three waters round each.", "cluster": {"centre": "Si2", "centre's_charge": -0.01, "centre's_neighbours": [{"atoms": "Si2–Ge5", "group": "GeH₃, which leaves", "length_ang": 2.39, "bond_order": 0.99, "charge": 0.26}, {"atoms": "Si2–Ge1", "group": "GeH₃", "length_ang": 2.391, "bond_order": 0.99, "charge": 0.26, "angle_from_the_leaving_atom": 110}, {"atoms": "Si2–Ge3", "group": "GeH₃", "length_ang": 2.39, "bond_order": 0.99, "charge": 0.26, "angle_from_the_leaving_atom": 110}, {"atoms": "Si2–Ge4", "group": "GeH₃", "length_ang": 2.39, "bond_order": 0.99, "charge": 0.26, "angle_from_the_leaving_atom": 109}], "highest_filled_eV": -9.429, "lowest_empty_eV": 1.187}, "etchant_with_its_waters": {"molecules": "HSO₅⁻ + H₃O⁺ + 2 H₂O", "highest_filled_eV": -10.793}}, "mechanism": "oxidation in one step", "lowest_path_found": [{"point": "the reactants' complex", "molecules": "HSO₅⁻ + Ge₄SiH₁₂ + H₃O⁺ + 2 H₂O", "free_energy_at_25_C_kJ_per_mol": {"ωB97M-V": 31.4, "PBE0-D3(BJ)": 33.3, "r²SCAN-D4": 34.9, "LC-ωPBE-D3(BJ)": 30.9, "ωB97M-V in C-PCM": 37.5}, "energy_without_thermal_terms_by_ωB97M-V_kJ_per_mol": -26.5, "centre": "Si2", "centre's_charge": -0.01, "centre's_neighbours": [{"atoms": "Si2–Ge5", "group": "GeH₃, which leaves", "length_ang": 2.394, "bond_order": 0.98, "charge": 0.25}, {"atoms": "Si2–Ge1", "group": "GeH₃", "length_ang": 2.393, "bond_order": 0.99, "charge": 0.25, "angle_from_the_leaving_atom": 107}, {"atoms": "Si2–Ge3", "group": "GeH₃", "length_ang": 2.397, "bond_order": 0.98, "charge": 0.26, "angle_from_the_leaving_atom": 113}, {"atoms": "Si2–Ge4", "group": "GeH₃", "length_ang": 2.391, "bond_order": 0.99, "charge": 0.26, "angle_from_the_leaving_atom": 110}]}, {"point": "saddle 1", "what": "Between the two ends of its descents, Si2–O6 forms, Ge5–O6 forms, Si2–Ge5 breaks, O6–O7 breaks, H32 moves from O13 to O9 and H34 moves from O6 to O12.", "unstable_mode_per_cm": "556i", "that_mode_mostly_changes": ["O6–O7", "Si2–O6", "Ge5–O6"], "free_energy_at_25_C_kJ_per_mol": {"ωB97M-V": 140.2, "PBE0-D3(BJ)": 118.9, "r²SCAN-D4": 85.8, "LC-ωPBE-D3(BJ)": 160.4, "ωB97M-V in C-PCM": 152.6}, "energy_without_thermal_terms_by_ωB97M-V_kJ_per_mol": 92.7, "centre": "Si2", "centre's_charge": 0.12, "centre's_neighbours": [{"atoms": "Si2–Ge5", "group": "GeH₃, which leaves", "length_ang": 2.499, "bond_order": 0.78, "charge": 0.32}, {"atoms": "Si2–Ge1", "group": "GeH₃", "length_ang": 2.39, "bond_order": 0.98, "charge": 0.26, "angle_from_the_leaving_atom": 123}, {"atoms": "Si2–Ge3", "group": "GeH₃", "length_ang": 2.446, "bond_order": 0.88, "charge": 0.2, "angle_from_the_leaving_atom": 91}, {"atoms": "Si2–Ge4", "group": "GeH₃", "length_ang": 2.387, "bond_order": 0.98, "charge": 0.26, "angle_from_the_leaving_atom": 116}, {"atoms": "Si2–O6", "group": "OH(O)", "length_ang": 2.217, "bond_order": 0.23, "charge": -0.41, "hydrogen_bonds_accepted": 0, "angle_from_the_leaving_atom": 68}], "other_changing_bonds": [{"atoms": "Ge5–O6", "length_ang": 2.663, "bond_order": 0.14}, {"atoms": "O6–O7", "length_ang": 1.723, "bond_order": 0.69}, {"atoms": "O9–H32", "length_ang": 1.546, "bond_order": 0.17}, {"atoms": "O13–H32", "length_ang": 1.025, "bond_order": 0.65}], "other_imaginary_modes_counted_as_real_per_cm": ["49i"]}, {"point": "the products' complex", "molecules": "Ge₄SiH₁₂O + HSO₄⁻ + H₃O⁺ + 2 H₂O", "free_energy_at_25_C_kJ_per_mol": {"ωB97M-V": -390.4, "PBE0-D3(BJ)": -374.8, "r²SCAN-D4": -373.9, "LC-ωPBE-D3(BJ)": -393.1, "ωB97M-V in C-PCM": -370.1}, "energy_without_thermal_terms_by_ωB97M-V_kJ_per_mol": -451.4, "centre": "Si2", "centre's_charge": 0.56, "centre's_neighbours": [{"atoms": "Si2–Ge5", "group": "GeH₃(O), which leaves", "length_ang": 3.169, "bond_order": 0, "charge": 0.8}, {"atoms": "Si2–Ge1", "group": "GeH₃", "length_ang": 2.394, "bond_order": 0.97, "charge": 0.22}, {"atoms": "Si2–Ge3", "group": "GeH₃", "length_ang": 2.399, "bond_order": 0.95, "charge": 0.22}, {"atoms": "Si2–Ge4", "group": "GeH₃", "length_ang": 2.397, "bond_order": 0.95, "charge": 0.21}, {"atoms": "Si2–O6", "group": "O(Ge)", "length_ang": 1.698, "bond_order": 0.71, "charge": -0.91, "hydrogen_bonds_accepted": 2}]}], "barrier": {"at_25_C_kJ_per_mol": {"ωB97M-V": 140.2, "PBE0-D3(BJ)": 118.9, "r²SCAN-D4": 85.8, "LC-ωPBE-D3(BJ)": 160.4, "ωB97M-V in C-PCM": 152.6}, "range_over_the_methods_kJ_per_mol": 74.6, "that_range_as_percent_of_ωB97M-V's_barrier": 53, "by_ωB97M-V_it_runs": "from the separate reactants to saddle 1", "its_parts_by_ωB97M-V_kJ_per_mol": {"energy_in_a_vacuum": 67.6, "the_continuum": 25.0, "zero_point_energy": -5.6, "thermal_enthalpy": 3.9, "minus_T_times_entropy": 49.2}, "the_same_rise_by_the_structures'_B3LYP-D4_kJ_per_mol": 112.4}, "rates": [{"celsius": 25, "barrier_by_ωB97M-V_kJ_per_mol": 140.2, "log10_of_the_rate_per_second_with_1_mol_per_L_of_etchant_with_its_parts_together": {"ωB97M-V": -11.8, "PBE0-D3(BJ)": -8.0, "r²SCAN-D4": -2.2, "LC-ωPBE-D3(BJ)": -15.3, "ωB97M-V in C-PCM": -13.9}}, {"celsius": 80, "barrier_by_ωB97M-V_kJ_per_mol": 149.9, "log10_of_the_rate_per_second_with_1_mol_per_L_of_etchant_with_its_parts_together": {"ωB97M-V": -9.3, "PBE0-D3(BJ)": -6.1, "r²SCAN-D4": -1.3, "LC-ωPBE-D3(BJ)": -12.3, "ωB97M-V in C-PCM": -11.1}}, {"celsius": 130, "barrier_by_ωB97M-V_kJ_per_mol": 158.6, "log10_of_the_rate_per_second_with_1_mol_per_L_of_etchant_with_its_parts_together": {"ωB97M-V": -7.6, "PBE0-D3(BJ)": -4.9, "r²SCAN-D4": -0.6, "LC-ωPBE-D3(BJ)": -10.3, "ωB97M-V in C-PCM": -9.2}}], "net_reaction": {"about": "That bond's reaction with the neutral reagent, between separate molecules in the continuum with no explicit water, each at 1 mol/L but for water, which is pure. The path's own products may differ from these, as by taking up water. Against eight measured equilibria, ωB97M-V's net reactions are 28 kJ/mol (109%) too favourable for the four in which HF replaces a borate's OH, and 6 (47%) off on average for the rest.", "smiles": "O=S(=O)(O)OO + [GeH3][Si]([GeH3])([GeH3])[GeH3] >> O=S(=O)(O)O + [GeH3][O][Si]([GeH3])([GeH3])[GeH3]", "free_energy_at_25_C_kJ_per_mol": {"ωB97M-V": -421.4, "PBE0-D3(BJ)": -399.6, "r²SCAN-D4": -403.7, "LC-ωPBE-D3(BJ)": -417.8, "CCSD(T)": -425.0, "ωB97M-V in C-PCM": -418.0}, "energy_without_thermal_terms_by_ωB97M-V_kJ_per_mol": -422.5}, "other_saddles_or_held_points": {"about": "These are the structures' own B3LYP-D4 energies, with no thermal terms, above the reactants' complex. None is on the paths above.", "list": [{"between": ["the reactants' complex", "the products' complex"], "is_a_saddle": true, "energy_kJ_per_mol": 113.5, "changing_bonds_ang": ["Si–Ge 2.47", "Si–O 1.92", "Ge–O 2.68", "O–O 1.60", "O–H 1.49", "O–H 1.35", "O–H 1.05", "O–H 1.09"]}, {"between": ["the reactants' complex", "an adduct"], "is_a_saddle": true, "energy_kJ_per_mol": 135.7, "changing_bonds_ang": ["Si–O 1.86", "O–H 2.58", "O–H 1.47", "O–H 1.05"]}]}, "starts_in_the_search": 16847, "series": ["Si–GeH₃, with H or GeH₃ on the centre, in which what changes is the number of GeH₃ groups on the centre", "Si–GeH₃, with OH or GeH₃ on the centre, in which what changes is the number of GeH₃ groups on the centre", "Si–GeH₃, with F or GeH₃ on the centre, in which what changes is the number of GeH₃ groups on the centre", "Si–GeH₃, with GeH₃ or OSiH₃ on the centre, in which what changes is the number of OSiH₃ groups on the centre", "Si(GeH₃)₃–GeH₃ with each etchant"], "structures_ang": {"the separate cluster": ["Ge 1.841 -1.456 0.457", "Si -0.002 -0.003 0.002", "Ge -2.052 -1.191 0.312", "Ge 0.139 0.776 -2.253", "Ge 0.071 1.870 1.486", "H 1.792 -1.970 1.913", "H 1.818 -2.680 -0.484", "H 3.182 -0.719 0.255", "H -2.167 -1.719 1.758", "H -2.137 -2.396 -0.649", "H -3.263 -0.273 0.038", "H 0.094 -0.407 -3.244", "H -1.035 1.722 -2.582", "H 1.457 1.546 -2.484", "H 1.375 2.672 1.290", "H -1.120 2.818 1.228", "H 0.008 1.409 2.958"], "the reactants' complex": ["Ge -0.472 1.574 -4.348", "Si -0.605 1.054 -2.015", "Ge -2.547 -0.315 -1.706", "Ge -0.785 3.120 -0.827", "Ge 1.429 -0.063 -1.421", "O -1.351 0.218 1.812", "O -0.771 -0.853 1.049", "S -1.123 -2.323 1.734", "O -2.547 -2.522 1.616", "O -0.662 -2.227 3.121", "O -0.290 -3.157 0.885", "O 2.520 -2.631 1.336", "O 1.098 1.132 2.641", "O 1.784 -1.272 3.353", "H -1.735 2.328 -4.819", "H -0.347 0.288 -5.196", "H 0.755 2.462 -4.651", "H -3.299 0.005 -0.401", "H -2.176 -1.812 -1.714", "H -3.525 -0.069 -2.879", "H 0.350 4.078 -1.253", "H -0.690 2.922 0.699", "H -2.129 3.813 -1.139", "H 1.277 -1.594 -1.524", "H 2.554 0.365 -2.392", "H 1.901 0.280 0.005", "H -0.531 0.629 2.195", "H 1.633 -0.302 3.090", "H 1.632 -2.915 1.027", "H 1.178 1.834 3.308", "H 2.874 -2.088 0.613", "H 1.545 1.470 1.846", "H 0.857 -1.662 3.416", "H 2.200 -1.767 2.540"], "saddle 1": ["Ge -0.015 -0.155 3.408", "Si 0.577 -1.021 1.260", "Ge 2.491 -2.434 1.826", "Ge -0.990 -2.565 0.336", "Ge 1.967 0.246 -0.385", "O -0.591 0.585 0.274", "O -2.227 1.126 0.277", "S -2.693 1.304 -1.222", "O -1.809 2.312 -1.838", "O -4.059 1.775 -1.061", "O -2.585 0.008 -1.890", "O 0.172 2.848 1.376", "O 0.105 1.683 -3.429", "O -0.411 -0.736 -3.361", "H -0.110 -1.311 4.426", "H -1.372 0.577 3.367", "H 1.061 0.831 3.909", "H 2.011 -3.633 2.678", "H 3.548 -1.658 2.645", "H 3.194 -2.996 0.568", "H -2.443 -2.091 0.531", "H -0.836 -3.943 1.015", "H -0.732 -2.750 -1.173", "H 1.643 1.663 -0.878", "H 2.011 -0.734 -1.572", "H 3.345 0.283 0.315", "H 0.221 -1.230 -2.812", "H 0.959 1.887 -3.002", "H -0.479 3.120 2.042", "H 0.177 3.569 0.726", "H -0.004 0.614 -3.454", "H -0.633 1.990 -2.788", "H -1.216 -0.627 -2.796", "H -0.275 1.462 0.680"], "the products' complex": ["Ge -2.233 0.110 -1.798", "Si -0.093 -0.953 -1.655", "Ge 1.170 -0.456 -3.633", "Ge -0.349 -3.322 -1.392", "Ge 2.431 -0.761 0.253", "O 0.694 -0.328 -0.286", "O 0.555 0.106 3.372", "S -0.857 -0.246 3.196", "O -1.343 -1.239 4.132", "O -1.717 0.937 3.112", "O -0.954 -0.986 1.781", "O 0.379 2.270 0.199", "O -1.995 2.620 1.003", "O 1.530 2.486 2.451", "H -2.088 1.619 -2.087", "H -3.042 -0.061 -0.497", "H -3.022 -0.533 -2.957", "H 1.711 0.988 -3.570", "H 2.361 -1.415 -3.832", "H 0.244 -0.577 -4.862", "H -0.952 -3.922 -2.679", "H 1.019 -3.989 -1.139", "H -1.281 -3.662 -0.210", "H 2.248 -1.830 1.332", "H 2.990 0.564 0.767", "H 3.112 -1.280 -1.017", "H 1.229 1.638 2.861", "H -1.990 1.992 1.766", "H 0.482 1.301 -0.036", "H -0.337 -0.602 1.100", "H -0.620 2.420 0.447", "H -2.683 2.296 0.401", "H 0.903 2.401 1.086", "H 2.496 2.414 2.389"]}, "run_times": ["search by a learned potential (OrbMol-v2) plus a model of solvation, 4 runs (34 atoms): 346 to 858 s each on 32 vCPUs (AMD EPYC).", "convergence of saddles, with the descents to their ends, by B3LYP-D4 in C-PCM water, in PySCF, 7 runs (34 atoms): 1,682 to 5,655 s each on 16 vCPUs (AMD EPYC, Intel Xeon).", "relaxation of the lowest candidates by B3LYP-D4 in C-PCM water, in PySCF, 4 runs (34 atoms): 301 to 6,486 s each on 16 vCPUs (AMD EPYC).", "vibrations by B3LYP-D4 in C-PCM water, in PySCF, 8 runs (34 atoms): 1,095 to 2,073 s each on 32 vCPUs (AMD EPYC, Intel Xeon).", "def2-TZVPD single points in PySCF, in four functionals in SMD water, and in ωB97M-V also in C-PCM and a vacuum, 7 runs (34 atoms): 852 to 1,469 s each on 16 vCPUs (AMD EPYC, Intel Xeon).", "search by a learned potential (OrbMol-v2) plus a model of solvation, 7 runs (17 to 34 atoms): 27 to 1,110 s each on 16 vCPUs (AMD EPYC, Intel Xeon).", "relaxation of the lowest candidates by B3LYP-D4 in C-PCM water, in PySCF, 4 runs (17 to 18 atoms): 55 to 1,300 s each on 8 vCPUs (AMD EPYC, Intel Xeon).", "vibrations by B3LYP-D4 in C-PCM water, in PySCF, 4 runs (17 to 18 atoms): 233 to 345 s each on 16 vCPUs (AMD EPYC, Intel Xeon).", "def2-TZVPD single points in PySCF, in four functionals in SMD water, and in ωB97M-V also in C-PCM and a vacuum, 6 runs (7 to 18 atoms): 83 to 467 s each on 4 vCPUs (AMD EPYC).", "search by a learned potential (OrbMol-v2) plus a model of solvation, 2 runs (7 to 8 atoms): 141 to 193 s each on 4 vCPUs (AMD EPYC).", "relaxation of the lowest candidates by B3LYP-D4 in C-PCM water, in PySCF, 2 runs (7 to 8 atoms): 51 to 68 s each on 4 vCPUs (AMD EPYC).", "vibrations by B3LYP-D4 in C-PCM water, in PySCF, 2 runs (7 to 8 atoms): 86 to 151 s each on 4 vCPUs (AMD EPYC)."]}